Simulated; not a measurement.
{"material": "amorphous Ga₅₇In₄₃ oxide", "family": "amorphous oxide semiconductors", "design": {"base": "Ga", "second": "In", "second_percent": 43, "third": null, "third_percent": 0, "fourth": null, "fourth_percent": 0}, "nominal_atomic_percent": {"Ga": 22.8, "In": 17.2, "O": 60.0}, "method": "One cell of this glass, which learned potentials quenched from the melt and DFT then relaxed. One cell's values scatter about the glass's. Springs kept the hot anions from pairing. So fast a quench leaves more disorder than a real glass has, and the composition may really crystallise or unmix. VASP then calculated the cells in r²SCAN+rVV10 at one k-point, without spin. A cell counts as relaxed if no force is over 0.15 eV/Å. A learned potential proposes how the ions follow a strain or a field, and directions in which it slides are pinned. That can leave one cell's modulus a fifth too high. The moduli are Voigt's averages, an upper bound. Neighbours are counted within 1.32 times the cation's usual distance to its three nearest anions, and their means are over the cations. The mean bond length averages each kind of bond's median. The formation energy is from the elements' crystals and molecules, whose runs had their own cutoff and k-meshes, with no correction. The electrons' responses are plain r²SCAN's. ε∞ is from our DFT code, by perturbation theory on a 3×3×3 mesh, with the cells as VASP had relaxed them. The ions' part of κ is VASP's, with Born charges from a finite field at one k-point. The spectrum is VASP's, of independent electrons on a 3×3×3 mesh, with the empty bands raised by HSE06's shift. Tauc's line is fitted where α is 30,000 to 200,000 per cm, and no gap is given where it ends well below the cells' lowest transitions. The index is at 633 nm, from our DFT code's ε∞, with that spectrum's dispersion.", "check_against_measurements": {"summary": "Against measurements on dense films and bulk glasses of oxides and oxynitrides, this method's mean error, and its root-mean-square error in a change, were: density 1% low and 5% (45 cases); Young's modulus 18% low and 21% (29 cases); index 1% high and 3% (34 cases); dielectric constant κ 3% low and 37% (76 cases); Tauc gap 13% low and 23% (31 cases, and 1 with no value). Over amorphous materials of all sorts, they were 1% high and 2% for 50 bond lengths, and 1% high and 13% for 53 coordination numbers. No formation energy or thermal conductivity was compared. Those cases had ε∞ from VASP's finite field at one k-point, so the index and κ with our DFT code's ε∞ haven't been compared with measurements.", "properties": {"density": {"bar": "met", "least_change_taken_as_resolved": "12%"}, "Young's modulus": {"bar": "missed, with an error in a change of 21% (23% among films), against a bar of 11% and 64% for predicting no change", "least_change_taken_as_resolved": "26%"}, "refractive index": {"bar": "missed, with an error in a change of 4.1% among films, against a bar of 3.5% and 19% for predicting no change", "least_change_taken_as_resolved": "7%"}, "dielectric constant κ": {"bar": "missed, with an error in a change of 37% (45% among films), against a bar of 15% and 90% for predicting no change", "least_change_taken_as_resolved": "57%"}, "mean bond length": {"bar": "missed, with an error in a change of 2.7% among films, against a bar of 2% and 22% for predicting no change", "least_change_taken_as_resolved": "4%"}, "mean coordination number": {"bar": "missed, with an error in a change of 13% (15% among films), against a bar of 10% and 69% for predicting no change", "least_change_taken_as_resolved": "17%"}}}, "atoms_in_the_cell": {"Ga": 22, "In": 18, "O": 60}, "density_g_per_cm3": 6.188, "youngs_modulus_gpa": 102.96, "mean_coordination": 5.25, "mean_bond_length_angstrom": 2.036, "formation_energy_ev_per_atom": -1.917, "static_dielectric_constant": 17.006, "refractive_index": 2.058, "bulk_modulus_gpa": 91.928, "shear_modulus_gpa": 39.198, "electronic_dielectric_constant": 4.063, "hse06_gap_between_levels_at_gamma_ev": 2.796, "failures": [], "structure_from_the_learned_potential": {"cubic_cell_side_angstrom": 10.75, "positions_angstrom": {"Ga": [[5.717, 8.793, 10.694], [0.663, 0.639, 9.203], [6.486, 5.576, 10.485], [3.841, 5.025, 1.948], [0.525, 10.58, 1.236], [1.415, 8.621, 5.492], [9.161, 5.124, 2.628], [4.447, 9.136, 7.76], [1.163, 6.1, 0.655], [5.566, 2.923, 2.095], [9.415, 6.496, 6.282], [1.523, 6.14, 7.172], [2.346, 0.76, 6.859], [2.661, 8.764, 10.212], [8.264, 2.025, 6.946], [9.982, 9.324, 7.297], [6.716, 4.854, 5.281], [4.391, 4.931, 7.925], [4.137, 10.258, 4.387], [9.827, 5.6, 9.353], [7.971, 2.476, 4.146], [2.701, 8.211, 2.552]], "In": [[10.501, 0.759, 4.525], [4.408, 6.883, 5.045], [0.271, 3.207, 6.837], [1.274, 5.697, 4.052], [2.406, 3.481, 9.694], [9.149, 2.8, 10.385], [5.998, 2.512, 9.902], [9.83, 8.136, 3.389], [5.298, 1.519, 6.703], [7.512, 9.758, 5.384], [3.418, 0.591, 1.316], [8.014, 0.226, 1.898], [2.912, 2.634, 4.352], [6.622, 7.447, 2.575], [7.734, 10.587, 9.061], [9.084, 8.092, 0.118], [6.874, 7.158, 7.777], [0.674, 2.999, 1.665]], "O": [[2.541, 7.087, 5.852], [1.451, 10.13, 10.349], [6.078, 6.209, 4.088], [1.518, 3.713, 3.366], [4.398, 3.31, 8.852], [8.146, 6.536, 9.632], [3.215, 6.298, 3.123], [2.136, 2.063, 0.518], [4.999, 1.778, 0.765], [8.483, 0.072, 6.951], [7.79, 8.787, 3.612], [0.069, 4.223, 10.171], [10.423, 9.511, 5.145], [7.944, 4.333, 3.863], [1.217, 7.919, 3.713], [0.031, 6.952, 10.22], [2.342, 7.554, 0.834], [1.561, 2.075, 8.318], [7.009, 2.015, 2.618], [10.382, 1.092, 10.643], [0.196, 5.79, 2.198], [5.417, 8.145, 6.511], [9.461, 2.591, 8.202], [9.878, 6.307, 4.506], [8.509, 6.733, 1.892], [7.294, 9.308, 0.776], [6.747, 1.545, 8.174], [2.079, 9.971, 2.177], [5.459, 4.566, 1.061], [4.354, 3.714, 3.206], [2.49, 4.788, 0.676], [3.529, 2.263, 6.239], [9.354, 9.339, 9.139], [8.441, 0.569, 3.988], [5.558, 5.986, 8.91], [4.989, 5.081, 6.19], [9.842, 9.418, 1.643], [0.353, 7.719, 6.871], [7.685, 1.179, 10.683], [7.433, 4.001, 10.089], [3.857, 1.001, 3.364], [3.956, 0.153, 7.795], [7.77, 5.63, 6.59], [1.246, 1.679, 5.567], [8.485, 8.174, 6.679], [4.165, 9.648, 0.246], [2.684, 9.994, 5.568], [6.164, 9.074, 8.894], [0.113, 1.124, 2.529], [2.592, 5.242, 8.381], [9.406, 3.5, 1.716], [4.345, 8.644, 3.481], [1.376, 4.714, 5.912], [3.207, 8.147, 8.627], [6.863, 2.776, 5.751], [10.338, 5.414, 7.597], [5.771, 7.107, 0.696], [9.441, 2.467, 5.47], [0.689, 10.511, 7.578], [5.672, 10.705, 5.34]]}}, "structure_relaxed_by_dft": {"cubic_cell_side_angstrom": 10.696, "positions_angstrom": {"Ga": [[5.663, 8.694, 10.619], [0.638, 0.626, 9.141], [6.484, 5.544, 10.419], [3.926, 5.048, 1.887], [0.5, 10.551, 1.237], [1.424, 8.602, 5.452], [9.086, 5.103, 2.637], [4.421, 9.1, 7.68], [1.148, 5.992, 0.578], [5.422, 2.758, 2.162], [9.381, 6.417, 6.243], [1.562, 6.155, 7.149], [2.338, 0.772, 6.831], [2.61, 8.667, 10.103], [8.247, 2.009, 6.953], [9.916, 9.276, 7.238], [6.67, 4.824, 5.253], [4.372, 4.904, 7.866], [4.135, 10.282, 4.322], [9.72, 5.524, 9.31], [7.906, 2.437, 4.157], [2.692, 8.17, 2.506]], "In": [[10.464, 0.786, 4.519], [4.414, 6.893, 4.978], [0.292, 3.231, 6.822], [1.287, 5.679, 4.0], [2.453, 3.42, 9.652], [9.116, 2.745, 10.373], [6.013, 2.562, 9.928], [9.757, 8.129, 3.416], [5.266, 1.577, 6.773], [7.38, 9.685, 5.411], [3.335, 0.551, 1.237], [7.956, 0.172, 1.959], [2.921, 2.674, 4.357], [6.587, 7.478, 2.538], [7.702, 10.54, 9.076], [9.077, 8.053, 0.119], [6.855, 7.131, 7.73], [0.648, 3.053, 1.673]], "O": [[2.589, 7.121, 5.844], [1.476, 10.094, 10.3], [6.124, 6.251, 4.083], [1.52, 3.704, 3.366], [4.434, 3.263, 8.77], [8.079, 6.548, 9.59], [3.251, 6.303, 3.077], [2.058, 2.046, 0.51], [4.894, 1.744, 0.71], [8.429, 0.051, 6.934], [7.724, 8.833, 3.579], [0.104, 4.21, 10.186], [10.39, 9.47, 5.124], [7.855, 4.282, 3.836], [1.201, 7.855, 3.681], [0.029, 6.902, 10.102], [2.282, 7.492, 0.8], [1.573, 2.057, 8.282], [6.882, 1.883, 2.681], [10.268, 1.004, 10.581], [0.207, 5.659, 2.138], [5.464, 8.183, 6.412], [9.487, 2.484, 8.223], [9.793, 6.239, 4.438], [8.474, 6.73, 1.886], [7.229, 9.223, 0.775], [6.743, 1.548, 8.206], [2.041, 9.931, 2.218], [5.5, 4.426, 0.994], [4.364, 3.777, 3.23], [2.562, 4.754, 0.644], [3.516, 2.298, 6.234], [9.322, 9.289, 9.092], [8.424, 0.57, 4.037], [5.52, 5.972, 8.858], [4.937, 5.079, 6.124], [9.782, 9.373, 1.658], [0.333, 7.637, 6.813], [7.616, 1.17, 0.023], [7.504, 4.025, 9.929], [3.871, 1.083, 3.269], [3.927, 0.166, 7.797], [7.727, 5.57, 6.587], [1.252, 1.708, 5.545], [8.444, 8.116, 6.612], [4.108, 9.535, 0.237], [2.69, 9.992, 5.504], [6.128, 9.022, 8.835], [0.097, 1.16, 2.523], [2.579, 5.192, 8.36], [9.289, 3.461, 1.726], [4.359, 8.657, 3.417], [1.396, 4.743, 5.873], [3.15, 8.075, 8.493], [6.82, 2.776, 5.776], [10.271, 5.313, 7.568], [5.679, 7.01, 0.715], [9.406, 2.507, 5.487], [0.713, 10.426, 7.518], [5.618, 0.055, 5.335]]}}, "run_times": ["r²SCAN response to a field in our DFT code, 4 runs (100 atoms): 26 to 33 s each on one H100."]}